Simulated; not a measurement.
{"formula": "Ni2AgGa2", "space_group": "P4/mbm", "property": "relaxed structure and formation energy", "method": {"name": "r²SCAN", "program": "dft", "known_error": "On alloys and other crystals with few anions or none in our tests, it missed measured formation enthalpies by 0.05 eV per atom and volumes by 1.5% on average. Its competing phases and elements may have used any of our builds. Put on one zero, their energies agreed within 0.13 meV per atom in nine of ten, but about one magnetic run in fifty ended in another state."}, "notes": ["A learned potential took the relaxation's first steps, and DFT finished it. No distortion of lower symmetry was looked for, except any that an order of spins or orbitals brings, so the crystal may be unstable against one.", "The hull is built from a list of measured and predicted phases of these elements, in the same method. Most of those were relaxed by a learned potential and then loosely by DFT, which in a few left the potential's cell as it was.", "In our tests the cohesive energies of 22 transition metals missed by 0.4 eV per atom on average, and a compound carries its elements' errors in proportion.", "The states at the Fermi level are averaged over about 0.1 eV.", "The formation energy is relative to ferromagnetic fcc Ni, fcc Ag and α-Ga.", "Our list of phases has no other structure of this formula, so none was compared."], "structure": {"cell": {"a": 6.984, "c": 2.721}, "sites": [["Ni", "4g", 0.1337, 0.6337, 0], ["Ag", "2a", 0, 0, 0], ["Ga", "4h", 0.3384, 0.8384, 0.5]], "relaxed_in": "r²SCAN", "before_relaxation": {"source": "a calculated one from the Alexandria database", "space_group": "P4/mbm", "cell": {"a": 7.068, "c": 2.765}, "sites": [["Ni", "4g", 0.132, 0.632, 0], ["Ag", "2a", 0, 0, 0], ["Ga", "4h", 0.3365, 0.8365, 0.5]]}}, "values": {"formation_energy_eV_per_atom": -0.23, "energy_above_hull_meV_per_atom": 91, "cohesive_energy_eV_per_atom": 3.8, "band_gap_eV": 0.0, "states_at_fermi_level_per_eV_per_atom": 0.44, "unenhanced_sommerfeld_coefficient_mJ_per_K2_per_mol_of_atoms": 1.03, "density_g_per_cm3": 9.13, "volume_Å3_per_atom": 13.27, "magnetic_order": "none", "dimensions_of_bonding": 3, "is_polar": false, "nearest_neighbours_Å": {"Ni–Ga": 2.44, "Ag–Ag": 2.72}, "neighbours": {"Ni": "6 Ga (2 at 2.44 and 4 at 2.48 Å), 3 Ni (1 at 2.64 and 2 at 2.72 Å) and 2 Ag at 2.72 Å", "Ag": "2 Ag at 2.72 Å, 4 Ni at 2.72 Å and 8 Ga at 2.95 Å", "Ga": "6 Ni (2 at 2.44 and 4 at 2.48 Å), 2 Ga at 2.72 Å and 4 Ag at 2.95 Å"}, "lowest_mixture_of_other_formulas": [{"formula": "NiGa", "space_group": "P6/mmm", "share_of_atoms": 0.8, "formation_energy_eV_per_atom": -0.402, "structure_is_by_analogy": true}, {"formula": "Ag", "share_of_atoms": 0.2}], "energy_above_that_mixture_meV_per_atom": 91}, "notes_on_the_results": {"notes": ["The NiGa in the mixture lies 41 meV per atom below a measured form, which is in space group Pm-3m (COD 1523760).", "No lower state came from starting with parallel or opposed spins. The first, coarse run had moments, which died in the relaxation."]}, "run_times": {"relaxation_and_ground_state": ["The learned potential PET-OMat, first guess at the structure, which DFT may not use (10 atoms): 8 s on 4 vCPUs (AMD EPYC).", "r²SCAN single point, 11 runs: from 16 s (10 atoms, 256 k-points, light settings) to 64 s (10 atoms, 252 k-points, spin-polarised, light settings) on 4 vCPUs (Intel Xeon), summing to 6.7 min.", "r²SCAN single point (20 atoms, 128 k-points, spin-polarised, light settings): 28 s on 16 vCPUs (Intel Xeon).", "r²SCAN relaxation, 3 runs (10 atoms): from 11 s to 20 s (both of those: 288 k-points, spin-polarised, 5 steps) on 16 vCPUs (Intel Xeon), summing to 45 s.", "r²SCAN single point with band energies (10 atoms, 350 k-points, bands at 165 k-points): 6 s on 16 vCPUs (AMD EPYC).", "Together these used 48 vCPU-minutes."]}}